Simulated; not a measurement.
{"material": "amorphous SiO₂/largely crystalline HfO₂ with an oxide layer of 50% Ba and 50% Tl", "family": "dipole layers between amorphous silica and largely crystalline hafnia", "design": {"dopant": "Tl", "codopant": "Ba", "share": 50}, "added_cations_1e14_per_cm2": {"Ba": 3.63, "Tl": 3.63}, "method": "Learned potentials made this structure. NEP89 quenched the two films, and PET-MAD relaxed them, and then, with every mass set to 25 u, melted the middle of the stack at 5000 K, held it at 3200 K for 4.5 ps, cooled it to 1400 K in 9 ps and then to 100 K, and relaxed it. r²SCAN at 500 eV (PAW, Γ point, dipole correction) then relaxed it for up to 12 steps, towards 0.12 eV/Å. Atoms tagged 0 stayed where the potentials put them, and those tagged 2 moved as one body. The undoped stacks' and crystalline oxides' values were calculated beforehand in the DFT code, with the same PAW files. A threshold shift is the vacuum step of a blank, which is the same stack with a layer of HfO₂, less this stack's.", "check_against_measurements": "This method missed its check: for six elements, differences between mean shifts were 0.32 V off, where 0.25 was allowed and predicting no change gives 0.44. That supports a large change's direction, and not its size. The other quantities are unchecked. No measured shift was compared for Ba. No measured shift was compared for Tl.", "limits": "There is no silicon channel, gate metal or fixed charge, and the layer was put at the interface by hand. The potentials have no explicit long-range electrostatics. PET-MAD's energies favour large dipoles more than r²SCAN's do, so it probably exaggerates differences between layers. The slab's free faces can set its gap. The melt's height is fixed by an assumed volume for each oxide, which the added thickness mostly repeats.", "note": "This is one small glass. Its step scatters from glass to glass by 0.6 to 1.2 V, depending on the layer, so only the mean of many is a prediction. A state's shares are as the DFT code divides it among the atoms, and another division would give other shares.", "zero_of_the_shifts": "The blank only adds HfO₂ to HfO₂, which should shift nothing, yet its vacuum step lies 0.26 ± 0.05 V from that of the stack with no layer, for an unknown cause. So the zero of these shifts is unsure by about that much, and those from the blank were mostly more negative than the measured ones.", "threshold_shift_of_all_cells_V": {"mean": -1.198, "standard_error": 0.087, "cells": 123, "mean_from_the_stack_with_no_layer": -0.944}, "r2SCAN": {"vacuum_step_hafnia_less_silica_eV": -1.397, "slab_gap_eV": 3.607, "highest_filled_state_shares": {"O": 0.71, "Si": 0.01, "Hf": 0.03, "Ba": 0.0, "Tl": 0.24}, "lowest_empty_state_shares": {"O": 0.27, "Si": 0.01, "Hf": 0.03, "Ba": 0.02, "Tl": 0.67}, "threshold_shift_V": -0.247, "largest_force_left_eV_per_angstrom": 0.113, "dopants": {"Ba": {"effective_coordination_number": 5.28, "oxygen_bond_angstrom": 2.733, "share_of_its_oxygens_on_Si": 0.23, "share_of_its_oxygens_on_Hf": 0.77}, "Tl": {"effective_coordination_number": 2.73, "oxygen_bond_angstrom": 2.577, "share_of_its_oxygens_on_Si": 0.55, "share_of_its_oxygens_on_Hf": 0.45}}, "Si_O_Si_bridges": 46, "oxygens_on_one_Si": 4, "O_O_bonds": 0}, "structure_from_the_learned_potentials": {"cell_angstrom": [10.5, 10.5, 29.0], "elements": "O Si Si O O Si Si O O Si O O Si O O O O O Si O O O O O O O O O Si O O Si O O O Si Si O O O Si O O O Si O O Si O O Si Si Si O Si O O O O Si O O Si Si Si O Si Si O O O O O O Hf O Hf Hf O O O O Hf Hf O Hf O O O O O O Hf Hf O O Hf Hf O O Hf O O Hf Hf O O O O Hf Hf O O Hf O O Hf O O O O O Hf O O Hf O Hf O Hf O O O O Hf O O O Hf O O O O Hf Ba Tl O O O Ba Ba O O Tl Tl O Ba Tl", "tags": "01110100000101101000111101010101000000001111011110100011100101011101100111221122212122111222121122112212222111121121112212121211122222121122112111111111111111", "positions_angstrom": [[0.079, 10.281, 7.417], [8.125, 3.376, 12.297], [7.291, 5.877, 10.549], [0.616, 3.446, 9.542], [1.404, 2.57, 7.214], [6.951, 3.591, 8.799], [5.028, 10.358, 6.782], [2.867, 2.865, 5.103], [10.083, 4.404, 7.437], [9.795, 4.608, 5.826], [2.537, 8.238, 8.186], [5.856, 6.183, 11.248], [1.362, 2.436, 5.592], [9.44, 9.469, 11.474], [4.081, 9.668, 10.793], [9.0, 10.304, 5.258], [8.183, 7.234, 10.609], [5.268, 10.115, 8.361], [1.043, 3.939, 8.013], [8.203, 4.44, 5.474], [0.707, 9.148, 9.667], [6.738, 9.483, 10.614], [9.497, 2.721, 11.581], [1.21, 6.627, 9.909], [4.459, 1.349, 6.478], [1.698, 0.193, 11.538], [0.972, 0.906, 5.202], [5.071, 7.764, 9.468], [0.024, 10.211, 5.78], [1.246, 5.534, 12.4], [4.045, 9.175, 6.249], [5.237, 2.82, 11.312], [6.815, 3.069, 7.258], [0.403, 8.743, 5.259], [2.076, 5.134, 7.619], [9.358, 0.05, 8.47], [3.682, 5.298, 7.84], [0.218, 3.483, 5.065], [10.279, 6.094, 5.376], [7.656, 1.917, 5.139], [4.518, 6.555, 10.403], [4.112, 1.621, 11.23], [8.012, 4.829, 11.532], [3.66, 0.111, 13.357], [0.621, 7.326, 5.999], [4.007, 5.383, 9.411], [8.418, 3.642, 13.82], [5.293, 9.332, 9.789], [8.663, 9.199, 8.966], [2.228, 7.192, 5.788], [0.622, 9.471, 11.253], [4.264, 2.882, 5.95], [7.805, 0.562, 6.004], [8.265, 0.832, 7.549], [9.755, 2.609, 9.972], [5.747, 3.055, 9.746], [7.058, 5.226, 9.068], [6.435, 10.212, 5.999], [4.238, 3.925, 7.207], [1.704, 6.711, 11.476], [4.31, 6.599, 7.087], [1.139, 8.158, 12.057], [3.308, 7.849, 6.797], [3.398, 0.248, 11.813], [1.124, 7.836, 8.832], [9.909, 1.035, 9.626], [7.058, 3.302, 5.687], [8.254, 8.85, 10.483], [3.347, 6.895, 11.446], [5.545, 3.432, 5.07], [0.199, 7.421, 7.583], [8.398, 3.08, 9.287], [10.475, 9.646, 19.041], [9.968, 7.22, 18.015], [4.172, 3.759, 22.409], [0.29, 3.762, 23.883], [5.077, 8.922, 19.537], [6.943, 6.822, 17.263], [5.588, 5.514, 21.926], [3.058, 5.509, 22.121], [2.732, 0.258, 23.932], [6.263, 0.518, 15.433], [6.836, 2.008, 23.509], [10.293, 5.674, 19.353], [8.309, 5.51, 22.121], [6.837, 9.008, 23.51], [1.487, 6.692, 19.629], [0.856, 4.424, 15.215], [4.271, 2.05, 18.812], [7.981, 7.258, 23.933], [5.541, 3.762, 23.881], [5.585, 2.012, 21.924], [3.318, 6.335, 18.822], [1.587, 9.007, 23.511], [7.96, 5.444, 18.287], [3.839, 3.548, 16.224], [1.586, 5.508, 23.512], [4.173, 7.259, 22.41], [3.185, 4.326, 18.794], [2.21, 6.284, 17.088], [1.586, 2.008, 23.509], [0.291, 0.262, 23.883], [6.083, 3.782, 19.862], [9.424, 3.759, 22.409], [9.423, 7.261, 22.41], [0.29, 7.264, 23.885], [0.336, 2.013, 21.926], [7.343, 6.008, 15.6], [4.528, 0.195, 20.354], [1.176, 8.327, 18.091], [7.276, 5.364, 20.176], [3.059, 9.008, 22.121], [6.766, 7.574, 19.402], [1.888, 4.158, 16.795], [7.982, 0.258, 23.932], [9.012, 4.218, 20.303], [0.326, 0.662, 16.112], [5.19, 5.846, 17.787], [2.731, 7.256, 23.934], [3.058, 2.011, 22.12], [4.347, 7.17, 20.346], [8.308, 9.01, 22.121], [7.109, 0.248, 17.114], [2.732, 3.758, 23.935], [1.536, 1.994, 16.968], [9.422, 0.26, 22.408], [7.911, 8.73, 17.277], [4.919, 3.693, 17.847], [7.318, 10.474, 19.476], [4.172, 0.26, 22.408], [5.54, 0.263, 23.882], [0.338, 5.514, 21.927], [8.309, 2.01, 22.119], [5.54, 7.262, 23.885], [8.643, 8.732, 19.158], [0.337, 9.012, 21.925], [9.049, 7.089, 20.363], [4.508, 3.946, 12.152], [6.837, 5.508, 23.511], [5.587, 9.012, 21.926], [6.568, 2.184, 17.812], [0.377, 4.199, 18.168], [7.982, 3.758, 23.934], [5.956, 1.633, 19.774], [3.787, 0.343, 15.845], [9.075, 6.219, 13.824], [8.978, 0.965, 16.736], [1.273, 9.406, 16.418], [6.758, 2.482, 12.007], [1.492, 3.05, 12.985], [1.787, 1.752, 19.535], [0.412, 1.155, 14.33], [5.427, 9.659, 17.725], [7.231, 0.133, 13.364], [4.895, 5.422, 13.913], [3.187, 8.511, 18.548], [8.788, 3.661, 16.341], [1.765, 7.005, 14.702]]}, "structure_after_r2SCAN": {"cell_angstrom": [10.5, 10.5, 29.0], "elements": "O Si Si O O Si Si O O Si O O Si O O O O O Si O O O O O O O O O Si O O Si O O O Si Si O O O Si O O O Si O O Si O O Si Si Si O Si O O O O Si O O Si Si Si O Si Si O O O O O O Hf O Hf Hf O O O O Hf Hf O Hf O O O O O O Hf Hf O O Hf Hf O O Hf O O Hf Hf O O O O Hf Hf O O Hf O O Hf O O O O O Hf O O Hf O Hf O Hf O O O O Hf O O O Hf O O O O Hf Ba Tl O O O Ba Ba O O Tl Tl O Ba Tl", "tags": "01110100000101101000111101010101000000001111011110100011100101011101100111221122212122111222121122112212222111121121112212121211122222121122112111111111111111", "positions_angstrom": [[0.079, 10.281, 7.417], [8.145, 3.368, 12.307], [7.299, 5.873, 10.562], [0.618, 3.445, 9.538], [1.404, 2.57, 7.214], [6.959, 3.584, 8.805], [5.028, 10.358, 6.782], [2.867, 2.865, 5.103], [10.083, 4.404, 7.437], [9.795, 4.608, 5.826], [2.537, 8.238, 8.186], [5.86, 6.181, 11.254], [1.362, 2.436, 5.592], [9.447, 9.46, 11.481], [4.088, 9.666, 10.797], [9.0, 10.304, 5.258], [8.184, 7.233, 10.614], [5.268, 10.115, 8.361], [1.043, 3.939, 8.013], [8.203, 4.44, 5.474], [0.714, 9.128, 9.687], [6.742, 9.485, 10.618], [9.505, 2.713, 11.576], [1.221, 6.611, 9.913], [4.459, 1.349, 6.478], [1.711, 0.16, 11.564], [0.972, 0.906, 5.202], [5.069, 7.763, 9.475], [0.024, 10.211, 5.78], [1.256, 5.477, 12.391], [4.045, 9.175, 6.249], [5.257, 2.802, 11.323], [6.815, 3.069, 7.258], [0.403, 8.743, 5.259], [2.076, 5.134, 7.619], [9.358, 0.05, 8.47], [3.682, 5.298, 7.84], [0.218, 3.483, 5.065], [10.279, 6.094, 5.376], [7.656, 1.917, 5.139], [4.521, 6.55, 10.408], [4.128, 1.611, 11.257], [8.014, 4.828, 11.559], [3.687, 0.092, 13.375], [0.621, 7.326, 5.999], [4.015, 5.381, 9.409], [8.484, 3.605, 13.828], [5.297, 9.331, 9.792], [8.669, 9.198, 8.972], [2.228, 7.192, 5.788], [0.632, 9.439, 11.275], [4.264, 2.882, 5.95], [7.805, 0.562, 6.004], [8.265, 0.832, 7.549], [9.763, 2.605, 9.966], [5.764, 3.032, 9.754], [7.065, 5.216, 9.083], [6.435, 10.212, 5.999], [4.238, 3.925, 7.207], [1.704, 6.679, 11.489], [4.31, 6.599, 7.087], [1.131, 8.119, 12.078], [3.308, 7.849, 6.797], [3.413, 0.233, 11.832], [1.128, 7.824, 8.84], [9.913, 1.031, 9.626], [7.058, 3.302, 5.687], [8.258, 8.85, 10.488], [3.348, 6.88, 11.454], [5.545, 3.432, 5.07], [0.199, 7.421, 7.583], [8.407, 3.073, 9.282], [10.532, 9.527, 19.172], [10.002, 7.119, 18.131], [4.242, 3.592, 22.553], [0.36, 3.595, 24.028], [5.11, 8.756, 19.664], [7.0, 6.668, 17.401], [5.658, 5.347, 22.07], [3.128, 5.342, 22.265], [2.802, 0.091, 24.076], [6.322, 0.285, 15.514], [6.906, 1.841, 23.654], [10.296, 5.525, 19.424], [8.379, 5.342, 22.266], [6.907, 8.841, 23.654], [1.508, 6.515, 19.709], [0.936, 4.314, 15.28], [4.305, 1.932, 19.016], [8.051, 7.09, 24.077], [5.611, 3.595, 24.025], [5.655, 1.845, 22.068], [3.352, 6.182, 18.943], [1.657, 8.84, 23.655], [8.054, 5.307, 18.435], [3.894, 3.368, 16.352], [1.657, 5.341, 23.656], [4.244, 7.092, 22.555], [3.196, 4.173, 18.884], [2.288, 6.136, 17.166], [1.657, 1.841, 23.654], [0.361, 0.095, 24.027], [6.171, 3.624, 19.985], [9.494, 3.592, 22.554], [9.493, 7.094, 22.554], [0.36, 7.096, 24.03], [0.406, 1.846, 22.07], [7.43, 5.832, 15.759], [4.611, 0.022, 20.499], [1.219, 8.207, 18.225], [7.335, 5.215, 20.322], [3.129, 8.841, 22.266], [6.825, 7.422, 19.533], [1.944, 4.023, 16.881], [8.052, 0.091, 24.076], [9.083, 4.07, 20.436], [0.362, 0.511, 16.219], [5.254, 5.68, 17.935], [2.802, 7.089, 24.078], [3.128, 1.844, 22.264], [4.392, 6.992, 20.478], [8.378, 8.843, 22.265], [7.153, 0.081, 17.218], [2.803, 3.591, 24.079], [1.562, 1.853, 17.07], [9.492, 0.093, 22.552], [7.942, 8.59, 17.412], [4.96, 3.534, 17.984], [7.41, 10.347, 19.595], [4.242, 0.093, 22.553], [5.61, 0.096, 24.026], [0.408, 5.346, 22.071], [8.379, 1.843, 22.264], [5.61, 7.095, 24.029], [8.698, 8.59, 19.295], [0.407, 8.845, 22.07], [9.111, 6.936, 20.503], [4.538, 3.945, 12.152], [6.907, 5.341, 23.655], [5.657, 8.845, 22.071], [6.562, 2.011, 17.905], [0.405, 4.071, 18.22], [8.053, 3.591, 24.078], [6.009, 1.471, 19.906], [3.835, 0.283, 15.888], [9.184, 6.158, 13.906], [9.009, 0.826, 16.82], [1.319, 9.25, 16.525], [6.775, 2.48, 12.029], [1.421, 2.971, 13.053], [1.786, 1.711, 19.66], [0.467, 1.022, 14.441], [5.459, 9.529, 17.869], [7.38, 0.154, 13.448], [5.024, 5.361, 13.906], [3.236, 8.342, 18.677], [8.812, 3.533, 16.41], [1.914, 6.879, 14.796]]}, "run_times": ["melt and quench of 2 cells with the learned potential PET-MAD, 64 runs (158 atoms): 1,939 to 5,186 s each on 4 vCPUs (AMD EPYC, Intel Xeon).", "r²SCAN relaxation, 123 runs (158 atoms): 122 to 1,612 s each on 16 vCPUs (AMD EPYC, Intel Xeon).", "HSE06 single point, 4 runs (158 atoms): 371 to 1,193 s each on 16 vCPUs (AMD EPYC, Intel Xeon)."]}